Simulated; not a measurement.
{"formula": "C16H14N4O2", "space_group": "P-1", "property": "spin–orbit splittings at the band edges", "method": {"name": "r²SCAN with spin–orbit coupling", "program": "dft", "known_error": "In our tests on 11 semiconductors with no atom heavier than tellurium, r²SCAN's split-off energies were typically 5% under the measured ones (in Carrier and Wei, arXiv:cond-mat/0403409), while its gaps are usually too narrow, and its spin splittings have had only one test against measurement (Sakano et al., arXiv:1205.3005)."}, "notes": ["The bands, and so the gap, were made self-consistent with spin–orbit coupling, with no atom moved.", "The crystal has an inversion, which with time reversal keeps every level twofold, so no band's spins are split.", "Coordinates of k are in the reciprocal axes of the conventional cell."], "caution": "The crystal's structure or ground state is in some doubt; see the notes after the results.", "structure": {"cell": {"a": 7.733, "b": 9.515, "c": 10.647, "alpha": 92.34, "beta": 107.26, "gamma": 113.95}, "sites": [["C", "2i", 0.0061, 0.3098, 0.1169], ["C", "2i", 0.0578, 0.3887, 0.3831], ["C", "2i", 0.1257, 0.6426, 0.7143], ["C", "2i", 0.1522, 0.685, 0.8486], ["C", "2i", 0.1718, 0.097, 0.869], ["C", "2i", 0.1769, 0.0453, 0.7475], ["C", "2i", 0.1889, 0.3411, 0.216], ["C", "2i", 0.2151, 0.3804, 0.3507], ["C", "2i", 0.2106, 0.7898, 0.3565], ["C", "2i", 0.2442, 0.7466, 0.2434], ["C", "2i", 0.2575, 0.1582, 0.6747], ["C", "2i", 0.2693, 0.9475, 0.3994], ["C", "2i", 0.3071, 0.3549, 0.8462], ["C", "2i", 0.3213, 0.3152, 0.7241], ["C", "2i", 0.3626, 0.0568, 0.3286], ["C", "2i", 0.3902, 1.0026, 0.2169], ["H", "2i", -0.0122, 0.2804, 0.0132], ["H", "2i", 0.0788, 0.4185, 0.4877], ["H", "2i", 0.116, 0.0137, 0.9308], ["H", "2i", 0.1255, 0.9223, 0.7115], ["H", "2i", 0.1397, 0.7034, 0.4106], ["H", "2i", 0.1984, 0.6243, 0.2063], ["H", "2i", 0.2502, 0.6396, 0.6889], ["H", "2i", 0.3001, 0.3033, 0.085], ["H", "2i", 0.3388, 0.7702, 0.0303], ["H", "2i", 0.3552, 0.4005, 0.4275], ["H", "2i", 0.3562, 0.4762, 0.8885], ["H", "2i", 0.3872, 0.4048, 0.6707], ["H", "2i", 0.4097, 0.1802, 0.3588], ["H", "2i", 0.4613, 0.0836, 0.1585], ["O", "2i", 0.333, 0.7214, 0.9424], ["O", "2i", 0.3424, 0.3345, 0.185], ["N", "2i", 0.2283, 0.9825, 0.5146], ["N", "2i", 0.2367, 0.2482, 0.9186], ["N", "2i", 0.2924, 0.1257, 0.556], ["N", "2i", 0.3316, 0.8503, 0.1743]], "relaxed_in": "r²SCAN+rVV10", "starting_structure": "a measured one from the Crystallography Open Database"}, "values": {"r²SCAN_gap_without_the_coupling_eV": 1.28, "r²SCAN_gap_with_the_coupling_eV": 1.28, "valence_top_at": "zone-boundary point k = (−0.5, 0.5, 0.5)", "conduction_bottom_at": "zone-boundary point k = (0, 0.5, −0.5)", "valence_spin_splitting_meV": 0, "valence_spin_splitting_coefficient_α_eV_Å": 0, "conduction_spin_splitting_meV": 0, "conduction_spin_splitting_coefficient_α_eV_Å": 0}, "ground_state": {"method": "r²SCAN+rVV10", "program": "dft", "energy_above_hull_meV_per_atom": 262, "magnetic_order": "none"}, "notes_on_the_results": {"notes": ["Without the coupling, neither edge is a threefold level that lies clear of the other bands, so no split-off energy is given.", "The remaining notes are on the crystal's structure and ground state.", "Its volume ends 9% smaller than in the measured structure from which it began. The calculation leaves out thermal and zero-point expansion.", "In our tests on crystals of molecules, so narrow a gap in r²SCAN+rVV10 was typically 25 to 40% narrower than HSE06's, which may itself be too narrow."]}, "run_times": {"this_property": ["r²SCAN single point, 2 runs (72 atoms): 10 s (18 k-points) and 20 s (60 k-points) on 16 vCPUs.", "r²SCAN single point with band energies, 2 runs (72 atoms, 18 k-points): 20 s (bands at 46 k-points) and 49 s (bands at 78 k-points) on 16 vCPUs.", "r²SCAN+SOC single point with band energies (72 atoms, 18 k-points, with a search for the band edges over many further k-points): 46 s on 16 vCPUs (Intel Xeon).", "Together these used 39 vCPU-minutes."]}}